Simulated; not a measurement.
{"formula": "Zn2V3O8", "space_group": "P6_3mc", "property": "electric field gradients and quadrupole couplings", "method": {"name": "r²SCAN+U (U = 1 eV on V)", "program": "dft", "known_error": "In our tests on 74 crystals, none a known magnet or with a U, 83 quadrupole couplings lay typically 10% from the measured ones, but small ones can be far off, and in four salts with nearly degenerate d orbitals Fe's Mössbauer splittings were mostly 1.6 to 3 times too large."}, "notes": ["The gradients are for atoms at rest. Vzz is the tensor's principal value of largest size. A coupling is the size of eQVzz/h, for the isotope's tabulated quadrupole moment Q (Stone, IAEA, INDC(NDS)-0833, 2021). A site's number counts its element's sites in the structure's order.", "The gradients are those of the magnetic state, whose order, uneven filling of the orbitals or slight distortion can give a site a gradient or an asymmetry that the structure's symmetry forbids. Where it makes a site's atoms differ, the largest is given. An NQR line leaves out the hyperfine field of that order, which would split it.", "The remaining notes are on the crystal's structure and ground state.", "r²SCAN+U can choose the wrong magnetic order, or give one to a crystal that really has none.", "A U can give moments to a compound with one d electron that really has none, as it does the metal SrVO₃, and VO₂, whose ions really pair."], "caution": "Some of these results are doubtful; see the notes after them.", "values": {"sites": {"Zn1": {"Vzz_1e21_V_per_m2": 1.37, "asymmetry": 0.0, "isotope": "67Zn", "quadrupole_coupling_size_MHz": 4.04, "highest_NQR_line_MHz": 1.21}, "Zn2": {"Vzz_1e21_V_per_m2": -1.85, "asymmetry": 0.0, "isotope": "67Zn", "quadrupole_coupling_size_MHz": 5.46, "highest_NQR_line_MHz": 1.64}, "V": {"Vzz_1e21_V_per_m2": 7.2, "asymmetry": 0.92, "Vzz_axis": "at right angles to c", "isotope": "51V", "quadrupole_coupling_size_MHz": 9.06, "highest_NQR_line_MHz": 1.77}, "O1": {"Vzz_1e21_V_per_m2": -4.37, "asymmetry": 0.0, "isotope": "17O", "quadrupole_coupling_size_MHz": 2.71, "highest_NQR_line_MHz": 0.812}, "O2": {"Vzz_1e21_V_per_m2": -0.106, "asymmetry": 0.0, "isotope": "17O", "quadrupole_coupling_size_MHz": 0.066, "highest_NQR_line_MHz": 0.02}, "O3": {"Vzz_1e21_V_per_m2": -2.35, "asymmetry": 0.55, "isotope": "17O", "quadrupole_coupling_size_MHz": 1.45, "highest_NQR_line_MHz": 0.414}, "O4": {"Vzz_1e21_V_per_m2": 1.98, "asymmetry": 0.85, "isotope": "17O", "quadrupole_coupling_size_MHz": 1.23, "highest_NQR_line_MHz": 0.333}}}, "structure": {"cell": {"a": 5.806, "c": 9.385}, "sites": [["Zn", "2b", "1/3", "2/3", 0], ["Zn", "2b", "1/3", "2/3", 0.3998], ["V", "6c", 0.161, 0.839, 0.6813], ["O", "2a", 0, 0, 0.0689], ["O", "2b", "1/3", "2/3", 0.791], ["O", "6c", 0.1632, 0.8368, 0.2792], ["O", "6c", 0.4832, 0.5168, 0.5624]], "relaxed_in": "r²SCAN+U (U = 1 eV on V)", "starting_structure": "a calculated one from the Materials Project"}, "ground_state": {"method": "r²SCAN+U", "program": "dft", "energy_above_hull_meV_per_atom": 35, "magnetic_order": "ferromagnetic", "kind_of_order_is_decided_in_this_method": false}, "notes_on_the_results": {"notes": ["By Löwdin's projections, V's d orbitals hold 3.16 electrons, and dxy + dx²−y² − (dxz + dyz)/2 − dz² is +0.55, with z along the axis of Vzz. These counts move charge from anions to cations, so they compare only between sites with like neighbours, and to about 0.03 electron. A positive imbalance makes Vzz more positive, but uneven p orbitals, which aren't counted, often outweigh it.", "Where the asymmetry is near 1, Vzz's sign and axis say little.", "The remaining notes are on the crystal's structure and ground state.", "Another structure of this formula, one from the Materials Project in space group P31c, lies 7 meV per atom below the crystal.", "The magnetic order is undecided, since the lowest states are too close to rank with confidence.", "The electrons with a U may settle in several states, and this is the lowest that a search found in this cell."]}, "run_times": {"this_property": ["r²SCAN+U single point with electric field gradients (26 atoms, 196 k-points, spin-polarised): 40 s on 16 vCPUs (AMD EPYC).", "r²SCAN+U single point (26 atoms, 196 k-points, spin-polarised): 53 s on 16 vCPUs (AMD EPYC).", "Together these used 25 vCPU-minutes."]}}